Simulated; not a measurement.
{"subject": "Diffusion of Mg in place of Al, with one Al vacancy, along the Σ5 (310)[001] symmetric tilt boundary of RhAl (CsCl type)", "series": ["Vacancies, alone or with a guest, diffusing along the Σ5 (310)[001] symmetric tilt boundary of RhAl (CsCl type), in which the moving element changes", "Diffusion of Mg in place of Al, with one Al vacancy, along grain boundaries of RhAl (CsCl type), in which the boundary changes"], "method": "Plane-wave PAW r²SCAN, at a cutoff of 450 eV, with no spin–orbit coupling, zero-point energy, tunnelling or entropy. The periodic cell has 156 sites and one defect, 8.9 Å from its images. Its size is fixed, as are the atoms at its second boundary, 12.7 Å away. The perfect crystal's cell has 128 sites, and meshes that are about as dense. The perfect crystal's lowest form was also relaxed in r²SCAN in a cell of 432 sites. That changes its lowest energy by -0.11 eV in r²SCAN, and the segregation energies count from there. PBEsol and RPBE take r²SCAN's change. The perfect crystal's barriers are still the smaller cell's. A learned potential proposed the defect's forms and the hops between them, some of several atoms at once, within about 4.5 Å of the boundary. An optimiser of ours then relaxed on r²SCAN's forces the forms that might be lowest, and the forms and saddles of the lowest routes, aiming at 0.03 eV/Å, on 5 k-points and with a Gaussian smearing of 0.25 eV. Those runs had no spin. It passed by those of the host's hops that the potential, corrected by the case's DFT results, put about 0.3 eV or more under their route's top. Hops in which atoms pass from site to site in a ring round the cell, or that take an antisite about half its width from the rest of the defect, were left out. Each relaxed hop was traced from end to end, in steps that move no atom by more than about 1 Å, so a short one may have no points but its ends and its top. No frequencies were calculated. Each energy is a single point on 27 k-points, with a search for lower electronic states, extrapolated from a smearing of 0.15 eV. There the program solves a few k-points and interpolates to the rest, and the search's trials take a coarser mesh. The other methods are such single points on r²SCAN's deciding structures, on 27 k-points, scaled to their own volume of RhAl: PBEsol (360 eV, lengths × 0.9977) and RPBE (360 eV, lengths × 1.0142). Lengths, charges and moments are r²SCAN's. A route is a chain of hops that carries Mg on without end, at least partly along the named direction, and its migration barrier is its highest point over that defect's lowest form. A guest and its vacancy or extra atom travel together, within about half the cell's width, so routes on which they part are left out. Of the host's atoms only Al was sent from site to site, so forms and routes with antisites weren't sought, though any that turned up count. They could raise or lower the barrier. Each migration barrier counts from the lowest state in its own cell, so where the boundary binds the mover it can have a higher one than the crystal and still carry more.", "known_errors": "In random cases without a gap, a second search, twice as hard and on another potential, changed the easiest direction's value by 0.03 eV on average (2% of the mean value), and by over 0.1 eV in 4 of 32, and the other direction's by 0.02 eV on average (1% of the mean value), and by over 0.1 eV in 3 of 32. In tests, mostly of metals' grain boundaries, a new search in a cell of about twice the area changed the easiest direction's value by 0.15 eV on average (8% of the mean value), and by over 0.1 eV in 7 of 12, and the other direction's by 0.13 eV on average (6% of the mean value), and by over 0.1 eV in 3 of 11. One ordered boundary or interface at 0 K isn't a real one, which is more disordered and has many routes. ", "lab_check": "Too few measurements could be compared to pass or fail our migration barriers in conducting compounds. The mean error of r²SCAN was 1.56 eV for 3 loosely measured activation energies of guests in films of TiN (205% of their size, with all of ours too high). Such measurements disagree widely, and a film may have open gaps between its grains.", "clean_boundary": {"method": "r²SCAN", "crystal": "CsCl type", "sigma": 5, "disorientation_deg": 36.87, "energy_J_m2": 1.503, "excess_volume_A": 0.47, "work_of_separation_J_m2": 3.5, "roomiest_hole_radius_A": 2.24, "roomiest_hole_radius_in_the_bulk_A": 1.67, "repeat_in_coincidence_cells": 1, "found_by": "A search of 1,000 trials on interatomic potentials, ranked by the learned PET-MAD, varied the grains' slide, the boundary's number of atoms and its repeat, at the crystal's composition. r²SCAN relaxed the lowest candidates, and this is the lowest of those that ended soundly, or the simplest that ties with it."}, "in_the_perfect_crystal": [{"defect": "Mg in place of Al, with one Al vacancy", "searched": {"PET-MAD": {"starts": 20, "forms": 5, "paths": 4}, "r²SCAN": {"forms": 5, "paths": 2, "further_tops_looked_at": 2}}, "forms": [{"form": "A", "Mg": {"neighbours_A": {"Rh": [2.62, 2.62, 2.62, 2.62, 2.62, 2.62, 2.62, 2.62], "Al": [2.96, 2.96, 2.97, 2.97, 2.98, 2.98]}, "next_atom_beyond_those_A": 4.21, "Voronoi_volume_A3": 13.7, "from_the_nearest_Al_site_A": 0.0, "Bader_charge_e": 1.61}, "emptiest_Al_site_before_it_was_emptied": {"neighbours_A": {"Rh": [2.58, 2.58, 2.58, 2.58, 2.58, 2.58, 2.58, 2.58], "Al": [2.98, 2.98, 2.98, 2.98, 2.98, 2.98]}, "next_atom_beyond_those_A": 4.21, "Voronoi_volume_A3": 13.2}, "nearest_atom_to_that_site_now_A": 2.58, "Mg_to_that_A": 6.66, "over_the_lowest_form_eV": {"r²SCAN": 0.0}}, {"form": "B", "Mg": {"neighbours_A": {"Rh": [2.61, 2.62, 2.62, 2.62, 2.63, 2.63, 2.63, 2.64], "Al": [2.95, 2.95, 2.95, 2.98, 2.98, 2.98]}, "next_atom_beyond_those_A": 4.19, "Voronoi_volume_A3": 13.7, "from_the_nearest_Al_site_A": 0.02, "Bader_charge_e": 1.62}, "emptiest_Al_site_before_it_was_emptied": {"neighbours_A": {"Rh": [2.58, 2.58, 2.58, 2.58, 2.58, 2.58, 2.58, 2.58], "Al": [2.98, 2.98, 2.98, 2.98, 2.98, 2.98]}, "next_atom_beyond_those_A": 4.21, "Voronoi_volume_A3": 13.2}, "nearest_atom_to_that_site_now_A": 2.53, "Mg_to_that_A": 5.13, "over_the_lowest_form_eV": {"r²SCAN": 0.03}}, {"form": "C", "Mg": {"neighbours_A": {"Rh": [2.61, 2.61, 2.62, 2.63, 2.63, 2.63, 2.63, 2.63], "Al": [2.94, 2.95, 2.96, 2.96, 2.98, 2.98]}, "next_atom_beyond_those_A": 4.19, "Voronoi_volume_A3": 13.7, "from_the_nearest_Al_site_A": 0.01, "Bader_charge_e": 1.61}, "emptiest_Al_site_before_it_was_emptied": {"neighbours_A": {"Rh": [2.58, 2.58, 2.58, 2.58, 2.58, 2.58, 2.58, 2.58], "Al": [2.98, 2.98, 2.98, 2.98, 2.98, 2.98]}, "next_atom_beyond_those_A": 4.21, "Voronoi_volume_A3": 13.2}, "nearest_atom_to_that_site_now_A": 2.57, "Mg_to_that_A": 4.2, "over_the_lowest_form_eV": {"r²SCAN": 0.05}}, {"form": "D", "Mg": {"neighbours_A": {"Rh": [2.6, 2.6, 2.6, 2.6, 2.65, 2.65, 2.66, 2.66], "Al": [2.95, 2.95, 2.95, 2.95, 3.03]}, "next_atom_beyond_those_A": 4.12, "Voronoi_volume_A3": 14.1, "from_the_nearest_Al_site_A": 0.06, "Bader_charge_e": 1.6}, "emptiest_Al_site_before_it_was_emptied": {"neighbours_A": {"Rh": [2.58, 2.58, 2.58, 2.58, 2.58, 2.58, 2.58, 2.58], "Al": [2.98, 2.98, 2.98, 2.98, 2.98, 2.98]}, "next_atom_beyond_those_A": 4.21, "Voronoi_volume_A3": 13.2}, "nearest_atom_to_that_site_now_A": 2.59, "Mg_to_that_A": 2.92, "over_the_lowest_form_eV": {"r²SCAN": 0.2}}], "main_hops": [{"hop": 1, "between_forms": ["C", "D"], "atoms_that_move_A": [["Al", 2.86]], "Al_at_the_top": {"neighbours_A": {"Rh": [2.28, 2.28, 2.29, 2.29]}, "next_atom_beyond_those_A": 3.25, "Voronoi_volume_A3": 17.0, "Bader_charge_e": 2.04}, "top_over_its_two_ends_eV": {"r²SCAN": [2.23, 2.08]}, "top_over_the_lowest_form_eV": {"r²SCAN": 2.28}}, {"hop": 2, "between_forms": ["D", "D"], "atoms_that_move_A": [["Mg", 2.85]], "Mg_at_the_top": {"neighbours_A": {"Rh": [2.35, 2.35, 2.35, 2.35]}, "next_atom_beyond_those_A": 3.28, "Voronoi_volume_A3": 17.5, "Bader_charge_e": 1.56}, "top_over_its_two_ends_eV": {"r²SCAN": [2.08, 2.08]}, "top_over_the_lowest_form_eV": {"r²SCAN": 2.28}}], "lowest_route_in_any_direction": {"hops_in_a_repeat": 5, "repeat_A": 2.98, "highest_hop": 2, "migration_barrier_eV": {"r²SCAN": 2.28, "PBEsol": 2.22, "RPBE": 2.04}}}], "at_the_boundary": [{"defect": "Mg in place of Al, with one Al vacancy", "searched": {"PET-MAD": {"starts": 91, "forms": 86, "paths": 142}, "r²SCAN": {"forms": 18, "paths": 12}}, "forms": [{"form": "A", "Mg": {"height_A": 0.0, "neighbours_A": {"Rh": [2.66, 2.66, 3.0, 3.0, 3.01, 3.01], "Al": [2.81, 3.21, 3.21, 3.22, 3.22]}, "next_atom_beyond_those_A": 3.52, "Voronoi_volume_A3": 19.5, "from_the_nearest_Al_site_A": 1.32}, "emptiest_Al_site_before_it_was_emptied": {"height_A": 1.3, "neighbours_A": {"Rh": [2.5, 2.5, 2.53, 2.53, 2.62, 2.62], "Al": [2.6, 2.84, 2.9, 2.98, 2.98, 3.13]}, "next_atom_beyond_those_A": 3.96, "Voronoi_volume_A3": 14.2}, "nearest_atom_to_that_site_now_A": 1.32, "Mg_to_that_A": 1.32, "over_the_lowest_form_eV": {"r²SCAN": 0.0}}, {"form": "B", "Mg": {"height_A": 1.19, "neighbours_A": {"Al": [2.56, 2.88, 2.94, 2.97, 2.99, 3.07], "Rh": [2.58, 2.58, 2.59, 2.59, 2.7, 2.73]}, "next_atom_beyond_those_A": 3.91, "Voronoi_volume_A3": 15.0, "from_the_nearest_Al_site_A": 0.13}, "emptiest_Al_site_before_it_was_emptied": {"height_A": 1.3, "neighbours_A": {"Rh": [2.5, 2.5, 2.53, 2.53, 2.62, 2.62], "Al": [2.6, 2.84, 2.9, 2.98, 2.98, 3.13]}, "next_atom_beyond_those_A": 3.96, "Voronoi_volume_A3": 14.2}, "nearest_atom_to_that_site_now_A": 2.24, "Mg_to_that_A": 3.9, "over_the_lowest_form_eV": {"r²SCAN": 0.71}}, {"form": "C", "Mg": {"height_A": 1.91, "neighbours_A": {"Rh": [2.57, 2.57, 2.68, 2.68, 2.74, 2.75, 2.76, 2.76], "Al": [2.92, 2.94, 2.94, 3.15]}, "next_atom_beyond_those_A": 3.83, "Voronoi_volume_A3": 15.3, "from_the_nearest_Al_site_A": 0.04}, "emptiest_Al_site_before_it_was_emptied": {"height_A": 3.06, "neighbours_A": {"Rh": [2.47, 2.47, 2.59, 2.59, 2.6, 2.6, 2.61, 2.61], "Al": [2.95, 2.98, 2.98, 2.98, 3.01, 3.2]}, "next_atom_beyond_those_A": 4.18, "Voronoi_volume_A3": 13.2}, "nearest_atom_to_that_site_now_A": 2.37, "Mg_to_that_A": 2.99, "over_the_lowest_form_eV": {"r²SCAN": 2.14}}, {"form": "D", "Mg": {"height_A": 3.04, "neighbours_A": {"Rh": [2.54, 2.54, 2.64, 2.64, 2.64, 2.65, 2.65, 2.65], "Al": [2.94, 2.96, 2.96, 2.98, 3.0, 3.09]}, "next_atom_beyond_those_A": 4.18, "Voronoi_volume_A3": 13.7, "from_the_nearest_Al_site_A": 0.03}, "emptiest_Al_site_before_it_was_emptied": {"height_A": 1.94, "neighbours_A": {"Rh": [2.51, 2.51, 2.64, 2.64, 2.69, 2.69, 2.71, 2.71], "Al": [2.9, 2.98, 2.98, 3.01, 3.16]}, "next_atom_beyond_those_A": 3.88, "Voronoi_volume_A3": 14.4}, "nearest_atom_to_that_site_now_A": 2.45, "Mg_to_that_A": 4.24, "over_the_lowest_form_eV": {"r²SCAN": 2.19}}, {"form": "E", "Mg": {"height_A": 3.06, "neighbours_A": {"Rh": [2.52, 2.52, 2.63, 2.63, 2.63, 2.63, 2.66, 2.66], "Al": [2.94, 2.96, 2.96, 2.96, 3.18]}, "next_atom_beyond_those_A": 4.15, "Voronoi_volume_A3": 13.9, "from_the_nearest_Al_site_A": 0.0}, "emptiest_Al_site_before_it_was_emptied": {"height_A": 1.94, "neighbours_A": {"Rh": [2.51, 2.51, 2.64, 2.64, 2.69, 2.69, 2.71, 2.71], "Al": [2.9, 2.98, 2.98, 3.01, 3.16]}, "next_atom_beyond_those_A": 3.88, "Voronoi_volume_A3": 14.4}, "nearest_atom_to_that_site_now_A": 2.52, "Mg_to_that_A": 3.01, "over_the_lowest_form_eV": {"r²SCAN": 2.36}}, {"form": "F", "Mg": {"height_A": 3.06, "neighbours_A": {"Rh": [2.53, 2.56, 2.61, 2.62, 2.62, 2.64, 2.66, 2.66], "Al": [2.92, 2.95, 2.97, 3.04, 3.15]}, "next_atom_beyond_those_A": 4.11, "Voronoi_volume_A3": 13.9, "from_the_nearest_Al_site_A": 0.04}, "emptiest_Al_site_before_it_was_emptied": {"height_A": 3.06, "neighbours_A": {"Rh": [2.47, 2.47, 2.59, 2.59, 2.6, 2.6, 2.61, 2.61], "Al": [2.95, 2.98, 2.98, 2.98, 3.01, 3.2]}, "next_atom_beyond_those_A": 4.18, "Voronoi_volume_A3": 13.2}, "nearest_atom_to_that_site_now_A": 2.37, "Mg_to_that_A": 2.93, "over_the_lowest_form_eV": {"r²SCAN": 2.47}}], "main_hops": [{"hop": 1, "between_forms": ["A", "B"], "atoms_that_move_A": [["Al", 2.87], ["Mg", 1.2]], "Mg_at_the_top": {"height_A": 1.1, "neighbours_A": {"Rh": [2.58, 2.59, 2.61, 2.67, 2.71, 2.75], "Al": [2.62, 2.86, 2.95, 2.97, 3.13, 3.16]}, "next_atom_beyond_those_A": 3.67, "Voronoi_volume_A3": 15.7}, "top_over_its_two_ends_eV": {"r²SCAN": [1.68, 0.97]}, "top_over_the_lowest_form_eV": {"r²SCAN": 1.68}}, {"hop": 2, "between_forms": ["C", "E"], "atoms_that_move_A": [["Mg", 2.99]], "Mg_at_the_top": {"height_A": 2.44, "neighbours_A": {"Rh": [2.36, 2.36, 2.42, 2.42]}, "next_atom_beyond_those_A": 3.3, "Voronoi_volume_A3": 18.8}, "top_over_its_two_ends_eV": {"r²SCAN": [2.14, 1.92]}, "top_over_the_lowest_form_eV": {"r²SCAN": 4.28}}, {"hop": 3, "between_forms": ["one that isn't listed", "C"], "atoms_that_move_A": [["Al", 2.93]], "Al_at_the_top": {"height_A": 2.98, "neighbours_A": {"Rh": [2.27, 2.29, 2.37, 2.47]}, "next_atom_beyond_those_A": 2.92, "Voronoi_volume_A3": 17.1}, "top_over_the_lowest_form_eV": {"r²SCAN": 4.29}}, {"hop": 4, "between_forms": ["D", "F"], "atoms_that_move_A": [["Al", 2.96]], "Al_at_the_top": {"height_A": 2.47, "neighbours_A": {"Rh": [2.27, 2.27, 2.32, 2.35]}, "next_atom_beyond_those_A": 3.24, "Voronoi_volume_A3": 17.8}, "top_over_its_two_ends_eV": {"r²SCAN": [2.1, 1.82]}, "top_over_the_lowest_form_eV": {"r²SCAN": 4.29}}], "lowest_route_along_[001]": {"hops_in_a_repeat": 5, "repeat_A": {"[001]": 2.98, "[1-30]": 0.0}, "highest_hop": 1, "migration_barrier_eV": {"r²SCAN": 1.68, "PBEsol": 1.66, "RPBE": 1.56}}, "lowest_route_along_[1-30]": {"hops_in_a_repeat": 20, "repeat_A": {"[001]": 0.0, "[1-30]": 9.42}, "highest_hop": 4, "migration_barrier_eV": {"r²SCAN": 4.29, "PBEsol": 4.4, "RPBE": 3.92}}}], "result": {"in the perfect crystal": {"migration_barrier_eV": {"r²SCAN": 2.28, "PBEsol": 2.22, "RPBE": 2.04}}, "along [001]": {"migration_barrier_eV": {"r²SCAN": 1.68, "PBEsol": 1.66, "RPBE": 1.56}}, "along [1-30]": {"migration_barrier_eV": {"r²SCAN": 4.29, "PBEsol": 4.4, "RPBE": 3.92}}, "segregation_energy_eV_negative_if_bound": {"r²SCAN": -0.64, "PBEsol": -0.77, "RPBE": -0.63}, "easiest_top_over_the_lowest_state_in_the_perfect_crystal_eV": {"r²SCAN": 1.04, "PBEsol": 0.9, "RPBE": 0.93}, "easiest_direction_less_the_perfect_crystal_eV": {"r²SCAN": -0.6, "PBEsol": -0.55, "RPBE": -0.48}, "agreement": "The methods agree on the sign. In r²SCAN, PBEsol and RPBE the migration barrier is lower along the boundary. They span 0.12 eV, or 20% of the largest.", "with_the_segregation_energy_counted": {"about": "That difference plus the segregation energy is the change in the activation energy of the flux that this defect carries, while it's dilute and in equilibrium with the perfect crystal. A strongly bound one soon fills its sites, and then gains less. Another defect may carry more.", "easiest_direction_less_the_perfect_crystal_eV": {"r²SCAN": -1.24, "PBEsol": -1.32, "RPBE": -1.11}, "agreement": "The methods agree on the sign. In r²SCAN, PBEsol and RPBE that flux has a lower activation energy along the boundary. They span 0.21 eV, or 16% of the largest."}, "log10_rates": {"about": "The common logarithm of (kT/h) exp(−E/kT), per second, with that migration barrier as E. The prefactor is assumed, and entropies and correlation are left out, so it may be off by a few powers of ten. It's for a defect that is already there.", "at_100_C": {"easiest direction": {"r²SCAN": -9.8, "PBEsol": -9.5, "RPBE": -8.2, "spread": 1.6}, "perfect crystal": {"r²SCAN": -17.9, "PBEsol": -17.1, "RPBE": -14.7, "spread": 3.2}}, "at_400_C": {"easiest direction": {"r²SCAN": 0.6, "PBEsol": 0.7, "RPBE": 1.5, "spread": 0.9}, "perfect crystal": {"r²SCAN": -3.9, "PBEsol": -3.5, "RPBE": -2.1, "spread": 1.8}}}}, "structures": {"of": "Mg in place of Al, with one Al vacancy, at the boundary, relaxed in r²SCAN", "cell_A": [[8.9356, 0.0, 0.0], [0.0, 9.419, 0.0], [0.0, 0.0, 25.4271]], "boundary_at_z_A": 12.71, "symbols": "Rh Rh Rh Rh Rh Rh Rh Rh Rh Al Al Al Al Al Al Al Al Al Al Al Al Al Al Al Rh Rh Rh Rh Rh Rh Rh Rh Rh Rh Rh Rh Rh Rh Rh Rh Rh Rh Rh Rh Rh Rh Rh Rh Rh Rh Rh Rh Rh Rh Rh Rh Rh Rh Rh Rh Rh Rh Rh Rh Rh Rh Rh Rh Rh Rh Rh Rh Rh Rh Rh Rh Rh Rh Rh Rh Rh Rh Rh Rh Rh Rh Rh Rh Rh Rh Rh Rh Rh Al Al Al Al Al Al Al Al Al Al Al Al Al Al Al Al Al Al Al Al Al Al Al Al Al Al Al Al Al Al Al Al Al Al Al Al Al Al Al Al Al Al Al Al Al Al Al Al Al Al Al Al Al Al Al Al Al Al Al Al Al Mg", "lowest_form_A": [[0.0, 4.36, 0.0], [0.0, 1.32, 1.29], [0.0, 1.32, 24.13], [2.98, 4.36, 0.0], [2.98, 1.32, 1.29], [2.98, 1.32, 24.13], [5.96, 4.36, 0.0], [5.96, 1.32, 1.29], [5.96, 1.32, 24.13], [1.49, 8.92, 0.0], [1.49, 6.07, 1.3], [1.49, 3.24, 1.94], [1.49, 3.24, 23.49], [1.49, 6.07, 24.12], [4.47, 8.92, 0.0], [4.47, 6.07, 1.3], [4.47, 3.24, 1.94], [4.47, 3.24, 23.49], [4.47, 6.07, 24.12], [7.45, 8.92, 0.0], [7.45, 6.07, 1.3], [7.45, 3.24, 1.94], [7.45, 3.24, 23.49], [7.45, 6.07, 24.12], [0.0, 7.96, 2.09], [-0.0, 5.1, 3.07], [-0.0, 2.36, 4.04], [-0.0, 8.94, 4.97], [-0.0, 6.11, 5.88], [0.01, 3.3, 6.88], [0.0, 0.49, 7.79], [0.0, 7.08, 8.71], [0.02, 4.3, 9.7], [-0.0, 1.44, 10.73], [-0.01, 8.05, 11.43], [-0.09, 5.28, 12.71], [-0.01, 8.05, 14.0], [0.0, 1.44, 14.7], [0.03, 4.3, 15.73], [0.01, 7.08, 16.72], [0.01, 0.49, 17.64], [0.01, 3.3, 18.54], [0.0, 6.11, 19.55], [0.0, 8.94, 20.46], [-0.0, 2.36, 21.39], [-0.0, 5.11, 22.36], [-0.0, 7.96, 23.34], [2.98, 7.96, 2.09], [2.98, 5.1, 3.07], [2.98, 2.36, 4.04], [2.98, 8.94, 4.97], [2.98, 6.11, 5.88], [2.97, 3.3, 6.88], [2.97, 0.49, 7.79], [2.97, 7.08, 8.71], [2.95, 4.3, 9.7], [2.98, 1.44, 10.73], [2.98, 8.05, 11.43], [3.07, 5.28, 12.71], [2.99, 8.05, 14.0], [2.98, 1.44, 14.7], [2.96, 4.3, 15.73], [2.98, 7.08, 16.72], [2.97, 0.49, 17.64], [2.97, 3.3, 18.54], [2.98, 6.11, 19.55], [2.98, 8.94, 20.46], [2.98, 2.36, 21.39], [2.98, 5.1, 22.36], [2.98, 7.96, 23.34], [5.96, 7.96, 2.09], [5.96, 5.1, 3.07], [5.96, 2.36, 4.04], [5.96, 8.94, 4.97], [5.96, 6.11, 5.89], [5.96, 3.31, 6.89], [5.96, 0.49, 7.79], [5.96, 7.07, 8.71], [5.96, 4.3, 9.68], [5.96, 1.47, 10.68], [5.96, 8.09, 11.44], [5.96, 5.08, 12.72], [5.96, 8.09, 13.99], [5.96, 1.47, 14.75], [5.96, 4.3, 15.74], [5.96, 7.07, 16.72], [5.96, 0.49, 17.64], [5.96, 3.31, 18.54], [5.96, 6.11, 19.54], [5.96, 8.94, 20.45], [5.96, 2.36, 21.39], [5.96, 5.1, 22.36], [5.96, 7.96, 23.34], [1.49, 0.45, 3.07], [1.49, 7.06, 3.98], [1.49, 4.21, 4.97], [1.49, 1.42, 5.9], [1.49, 8.01, 6.86], [1.49, 5.21, 7.8], [1.49, 2.37, 8.86], [1.49, 8.98, 9.7], [1.49, 6.1, 10.81], [1.49, 0.33, 12.72], [1.49, 6.1, 14.62], [1.49, 8.98, 15.73], [1.49, 2.37, 16.57], [1.49, 5.21, 17.62], [1.49, 8.01, 18.57], [1.49, 1.42, 19.53], [1.49, 4.21, 20.45], [1.49, 7.06, 21.44], [1.49, 0.45, 22.36], [4.47, 0.45, 3.07], [4.47, 7.06, 3.99], [4.47, 4.21, 4.98], [4.47, 1.42, 5.9], [4.46, 8.01, 6.86], [4.44, 5.2, 7.82], [4.44, 2.36, 8.8], [4.45, 9.0, 9.7], [4.48, 6.16, 10.74], [4.42, 3.38, 11.43], [4.45, 0.49, 12.72], [4.43, 3.38, 14.0], [4.48, 6.16, 14.69], [4.46, 9.0, 15.73], [4.45, 2.36, 16.63], [4.44, 5.2, 17.61], [4.46, 8.01, 18.56], [4.47, 1.42, 19.52], [4.47, 4.2, 20.45], [4.47, 7.06, 21.44], [4.47, 0.45, 22.36], [7.44, 0.45, 3.07], [7.44, 7.06, 3.99], [7.45, 4.21, 4.98], [7.45, 1.42, 5.9], [7.45, 8.01, 6.86], [7.47, 5.2, 7.82], [7.47, 2.36, 8.8], [7.46, 9.0, 9.69], [7.44, 6.16, 10.74], [7.49, 3.38, 11.43], [7.46, 0.49, 12.72], [7.49, 3.38, 14.0], [7.44, 6.16, 14.69], [7.46, 9.0, 15.73], [7.47, 2.36, 16.63], [7.47, 5.2, 17.61], [7.45, 8.01, 18.56], [7.45, 1.42, 19.52], [7.45, 4.2, 20.45], [7.44, 7.06, 21.44], [7.44, 0.45, 22.36], [1.49, 3.14, 12.72]], "top_of_the_easiest_route_A": [[0.0, 4.36, 0.0], [0.0, 1.32, 1.29], [0.0, 1.32, 24.13], [2.98, 4.36, 0.0], [2.98, 1.32, 1.29], [2.98, 1.32, 24.13], [5.96, 4.36, 0.0], [5.96, 1.32, 1.29], [5.96, 1.32, 24.13], [1.49, 8.92, 0.0], [1.49, 6.07, 1.3], [1.49, 3.24, 1.94], [1.49, 3.24, 23.49], [1.49, 6.07, 24.12], [4.47, 8.92, 0.0], [4.47, 6.07, 1.3], [4.47, 3.24, 1.94], [4.47, 3.24, 23.49], [4.47, 6.07, 24.12], [7.45, 8.92, 0.0], [7.45, 6.07, 1.3], [7.45, 3.24, 1.94], [7.45, 3.24, 23.49], [7.45, 6.07, 24.12], [-0.0, 7.97, 2.08], [-0.01, 5.11, 3.06], [-0.01, 2.36, 4.03], [-0.01, 8.95, 4.96], [-0.02, 6.13, 5.87], [-0.02, 3.32, 6.87], [-0.02, 0.51, 7.77], [-0.02, 7.1, 8.7], [-0.05, 4.33, 9.64], [-0.08, 1.43, 10.65], [-0.03, 8.1, 11.43], [-0.08, 5.29, 12.7], [0.02, 8.05, 13.99], [0.04, 1.44, 14.72], [0.05, 4.28, 15.73], [0.02, 7.06, 16.73], [0.02, 0.48, 17.65], [0.02, 3.28, 18.55], [0.01, 6.1, 19.55], [0.01, 8.93, 20.46], [0.01, 2.35, 21.4], [0.0, 5.1, 22.36], [0.0, 7.96, 23.35], [2.97, 7.97, 2.08], [2.97, 5.11, 3.06], [2.97, 2.36, 4.03], [2.96, 8.95, 4.96], [2.96, 6.13, 5.87], [2.96, 3.32, 6.88], [2.95, 0.51, 7.78], [2.95, 7.1, 8.7], [2.96, 4.32, 9.69], [2.98, 1.49, 10.71], [2.96, 8.1, 11.44], [2.99, 5.31, 12.63], [3.0, 8.0, 14.01], [3.02, 1.26, 14.89], [3.02, 4.3, 15.86], [3.0, 7.04, 16.74], [3.0, 0.46, 17.68], [3.0, 3.28, 18.57], [2.99, 6.1, 19.56], [2.99, 8.92, 20.47], [2.99, 2.35, 21.4], [2.98, 5.1, 22.37], [2.98, 7.96, 23.34], [5.95, 7.97, 2.08], [5.95, 5.11, 3.07], [5.94, 2.36, 4.03], [5.94, 8.95, 4.97], [5.94, 6.13, 5.87], [5.93, 3.32, 6.88], [5.93, 0.51, 7.78], [5.93, 7.09, 8.7], [5.92, 4.32, 9.67], [5.91, 1.49, 10.7], [5.93, 8.12, 11.43], [5.97, 5.2, 12.66], [5.98, 8.04, 13.98], [6.0, 1.42, 14.74], [5.96, 4.28, 15.74], [5.99, 7.05, 16.73], [5.98, 0.47, 17.66], [5.98, 3.28, 18.56], [5.98, 6.1, 19.56], [5.97, 8.92, 20.47], [5.97, 2.35, 21.4], [5.96, 5.1, 22.36], [5.96, 7.96, 23.35], [1.48, 0.46, 3.06], [1.48, 7.07, 3.98], [1.48, 4.22, 4.97], [1.47, 1.44, 5.89], [1.47, 8.02, 6.85], [1.48, 5.23, 7.79], [1.47, 2.39, 8.82], [1.47, 9.01, 9.69], [1.45, 6.19, 10.74], [1.51, 0.46, 12.74], [1.5, 6.09, 14.65], [1.48, 8.92, 15.76], [1.51, 2.35, 16.61], [1.49, 5.19, 17.64], [1.51, 7.99, 18.58], [1.51, 1.41, 19.54], [1.5, 4.19, 20.46], [1.5, 7.05, 21.45], [1.5, 0.44, 22.36], [4.46, 0.46, 3.06], [4.46, 7.07, 3.98], [4.45, 4.22, 4.97], [4.45, 1.44, 5.89], [4.45, 8.02, 6.85], [4.43, 5.23, 7.8], [4.43, 2.39, 8.8], [4.43, 9.02, 9.69], [4.46, 6.2, 10.73], [4.48, 3.43, 11.58], [4.45, 0.49, 12.76], [2.8, 3.24, 13.77], [4.5, 6.08, 14.65], [4.53, 8.9, 15.77], [4.51, 2.35, 16.61], [4.51, 5.2, 17.66], [4.49, 7.99, 18.58], [4.48, 1.41, 19.54], [4.48, 4.19, 20.46], [4.48, 7.05, 21.45], [4.47, 0.44, 22.36], [7.44, 0.46, 3.06], [7.44, 7.07, 3.98], [7.43, 4.22, 4.97], [7.43, 1.44, 5.89], [7.43, 8.02, 6.85], [7.42, 5.23, 7.78], [7.42, 2.37, 8.78], [7.41, 9.0, 9.67], [7.42, 6.2, 10.76], [7.4, 3.41, 11.42], [7.45, 0.5, 12.74], [7.47, 3.38, 14.0], [7.45, 6.14, 14.7], [7.48, 9.01, 15.72], [7.48, 2.35, 16.62], [7.47, 5.16, 17.58], [7.47, 7.99, 18.57], [7.46, 1.41, 19.54], [7.46, 4.19, 20.45], [7.46, 7.05, 21.45], [7.45, 0.44, 22.36], [1.32, 3.37, 11.62]]}, "run_times": ["search for forms and paths on the learned potential PET-MAD (155 atoms): 1,941 s on 16 vCPUs (AMD EPYC).", "r²SCAN relaxations of forms, paths and saddles in the DFT code, 9 runs (155 atoms): 13 to 118 s each on one H100.", "force constants on the learned potential PET-MAD, from which DFT's optimiser starts, 8 runs (155 atoms): 33 to 187 s each on 8 vCPUs (AMD EPYC, Intel Xeon).", "search for forms and paths on the learned potential PET-MAD, 9 runs (127 to 155 atoms): 2 to 181 s each on 8 vCPUs (AMD EPYC, Intel Xeon).", "r²SCAN single point, with a search for lower electronic states, in the DFT code, 19 runs (127 to 432 atoms): 30 to 131 s each on one H100.", "PBEsol stresses of the perfect crystal, for its lattice, in the DFT code (2 atoms): 10 s on 16 vCPUs (AMD EPYC).", "PBEsol single point, with a search for lower electronic states, in the DFT code, 8 runs (127 to 155 atoms): 18 to 36 s each on one H100.", "RPBE stresses of the perfect crystal, for its lattice, in the DFT code (2 atoms): 8 s on 16 vCPUs (AMD EPYC).", "RPBE single point, with a search for lower electronic states, in the DFT code, 8 runs (127 to 155 atoms): 18 to 25 s each on one H100.", "r²SCAN single point, with a search for lower electronic states, in the DFT code (156 atoms): 38 s on one H200.", "PBEsol single point, with a search for lower electronic states, in the DFT code (156 atoms): 18 s on one H200.", "RPBE single point, with a search for lower electronic states, in the DFT code (156 atoms): 21 s on one H200.", "r²SCAN relaxations of forms, paths and saddles in the DFT code, 6 runs (127 atoms): 270 to 623 s each on 8 vCPUs (AMD EPYC 9755).", "r²SCAN single point, with a search for lower electronic states, in the DFT code (128 atoms): 207 s on 16 vCPUs (AMD EPYC).", "PBEsol single point, with a search for lower electronic states, in the DFT code (128 atoms): 87 s on 16 vCPUs (AMD EPYC).", "RPBE single point, with a search for lower electronic states, in the DFT code (128 atoms): 80 s on 16 vCPUs (AMD EPYC).", "r²SCAN relaxation (127 atoms): 108 s on 8 vCPUs (AMD EPYC 9755).", "r²SCAN relaxation (431 atoms): 15 s on one H100."]}